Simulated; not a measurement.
{"formula": "Nb2P4O15", "space_group": "P2_1", "property": "core-level shift in X-ray photoemission", "of": {"line": "P 2p", "reference": "CoP, in space group 62"}, "method": {"name": "r²SCAN without spin–orbit coupling, with a core electron taken out of one atom in a supercell of 84 atoms, and the valence electrons relaxed (ΔSCF). Our own script subtracts the reference crystal's result", "program": "VASP 6.6.1, with our DFT code and pydefect 0.10.1 for a charged supercell's images", "known_error": "In our tests on 16 lines of oxides with a gap, 11 shifts were 0.4 to 1.5 eV above the measured ones, by 1.1 on average, and the others, which were Ti's and those of the narrow-gap Bi₂O₂Se, were up to 0.8 below them."}, "notes": ["The hole leaves the supercell charged. The screening part includes a correction of +0.68 eV for its periodic images, with the electrons' permittivity of 2.8 to 2.9 that our DFT code gives in r²SCAN.", "Where P is bonded to oxygen or fluorine, as here, its line is less sure than usual. In our tests on oxides, a second code's shifts differed from VASP's by 0.3 to 0.5 eV.", "Counted from the valence band's top, as the known error's measurements of such crystals are too, a shift tells as much of that top as of the atom's charge. Counted from the Fermi level, as most spectra are, the line would lie higher by up to that top's real distance from the conduction band. The top is r²SCAN's, whose error differs between kinds of state, so a small shift between two crystals with unlike tops may be the functional's.", "The sites of P are numbered as the structure lists them, and a value without a site is the mean over its atoms.", "A positive shift is a higher binding energy than the reference's. The initial-state part is from the level's depth in the ground state, and the screening part is positive where the hole is screened less well than in the reference. Satellites, vibrations and surfaces are left out.", "The level's depth is from the crystal's own cell, and the screening part from two runs of the supercell with the same settings, with the hole and without. There the hole's atom is a species of its own, and the others may have softer PAW files.", "The reference was calculated at its measured structure.", "The remaining notes are on the crystal's structure and ground state.", "In a wide-gap oxide of Ti, V, Nb, Ta, Mo or W, the gap in r²SCAN is typically 0 to 15% below the measured edge of absorption, by our tests."], "values": {"binding_energy_from_the_valence_band_top_eV": 131.48, "binding_energy_shift_eV": 1.98, "initial_state_part_eV": -0.78, "screening_part_eV": 2.76, "binding_energy_from_the_valence_band_top_by_site_eV": {"P1": 131.33, "P2": 131.37, "P3": 131.62, "P4": 131.62}, "binding_energy_shift_by_site_eV": {"P1": 1.83, "P2": 1.87, "P3": 2.12, "P4": 2.12}, "initial_state_part_by_site_eV": {"P1": -0.9, "P2": -0.85, "P3": -0.69, "P4": -0.67}, "screening_part_by_site_eV": {"P1": 2.73, "P2": 2.72, "P3": 2.81, "P4": 2.8}, "counted_from": "the valence band's top", "reference_counted_from": "the Fermi level"}, "structure": {"cell": {"a": 8.435, "b": 6.649, "c": 10.951, "beta": 105.79}, "sites": [["Nb", "2a", 0.1961, 0, 0.4017], ["Nb", "2a", 0.2158, 0.9766, 0.8975], ["P", "2a", 0.1732, 0.6731, 0.1432], ["P", "2a", 0.1901, 0.2971, 0.6577], ["P", "2a", 0.413, 0.6149, 0.6113], ["P", "2a", 0.4163, 0.3512, 0.1456], ["O", "2a", 0.0153, 0.5566, 0.094], ["O", "2a", 0.0355, 0.4152, 0.5983], ["O", "2a", 0.1606, 0.2149, 0.3159], ["O", "2a", 0.1707, 0.809, 0.7769], ["O", "2a", 0.1735, 0.809, 0.2534], ["O", "2a", 0.1993, 0.2271, 0.7909], ["O", "2a", 0.2193, 0.1273, 0.5739], ["O", "2a", 0.2218, 0.7826, 0.0376], ["O", "2a", 0.2815, 0.7108, 0.5113], ["O", "2a", 0.3089, 0.1986, 0.0661], ["O", "2a", 0.319, 0.5193, 0.1975], ["O", "2a", 0.3451, 0.4425, 0.6823], ["O", "2a", 0.4463, 0.0215, 0.4294], ["O", "2a", 0.464, 0.957, 0.9143], ["O", "2a", 0.4818, 0.7692, 0.7213]], "relaxed_in": "r²SCAN", "starting_structure": "a calculated one from the Materials Project"}, "ground_state": {"method": "r²SCAN", "program": "our DFT code", "energy_above_hull_meV_per_atom": 15, "magnetic_order": "none"}, "notes_on_the_results": {"notes": ["The remaining notes are on the crystal's structure and ground state.", "The crystal's relaxation began in space group P1 with 42 atoms in the primitive cell, and ended within 0.03 Å of the higher symmetry of space group P2_1."]}, "run_times": {"this_property": ["Our DFT code, r²SCAN DFPT permittivity and Born charges with their ground state (42 atoms, 18 k-points, further k-points of its own for the field's response): 54 s on 16 vCPUs (AMD EPYC).", "pydefect, image-charge correction: 2 s on 4 vCPUs (AMD EPYC).", "Its runs, timed or not, include those on its reference."]}}